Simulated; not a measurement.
{"formula": "CeAmPo6", "space_group": "Amm2", "property": "electric field gradients and quadrupole couplings", "method": {"name": "r²SCAN+rVV10", "program": "dft", "known_error": "In our tests on 74 crystals, none a known magnet or with a U, 83 quadrupole couplings lay typically 10% from the measured ones, but small ones can be far off, and in four salts with nearly degenerate d orbitals Fe's Mössbauer splittings were mostly 1.6 to 3 times too large."}, "notes": ["The gradients are for atoms at rest. Vzz is the tensor's principal value of largest size. A site's number counts its element's sites in the structure's order.", "Spin–orbit coupling is left out, which can move the gradients at and beside Ce, Am and Po. In our tests it moved some heavy elements' by next to nothing, and Bi's in Bi₂Se₃ by over half.", "The gradients are those of the magnetic state, whose order, uneven filling of the orbitals or slight distortion can give a site a gradient or an asymmetry that the structure's symmetry forbids. Where it makes a site's atoms differ, the largest is given.", "The remaining notes are on the crystal's structure and ground state.", "One compound that might be among its lowest competing phases, Ce₁₀Po₁₉ (structure by analogy, space group P4_2/n, with 58 atoms in its primitive cell), went uncalculated, so the energy above the hull may be too low.", "Nearly all the compounds of Am and Po from which the hull is built are copies of like elements' compounds, so a missing competing phase is likelier than usual.", "r²SCAN leaves the 4f electron of trivalent Ce at the Fermi level, which can make an insulator a metal. A partly filled 4f shell has several states in r²SCAN, and a calculation can end in one that is up to 0.1 eV per atom above the lowest.", "A partly filled 5f shell has several states in r²SCAN, and a calculation can end in one that is up to 0.1 eV per atom above the lowest, with another gap and another ranking of the magnetic orders. In our tests, r²SCAN's volumes for metals with moments on americium ran from 4 to 15% too large. In our tests against measurement, r²SCAN bound trivalent americium too weakly, by about 0.8 eV for each Am atom, and tetravalent by 0.4. So it can make americium divalent where it really isn't.", "The ground state's moments on americium are the spins alone, without the orbital moments that spin–orbit coupling brings. In trivalent americium, the usual kind, the orbital moment cancels the spin, so americium may really have no moment.", "DFT can miss strong correlation in the 5f bands of americium, so the real states at the Fermi level may be quite different.", "r²SCAN+rVV10 can give a metal moments that are too large, or that the real one lacks, and can choose the wrong order."], "caution": "The crystal's structure or ground state is in some doubt; see the notes after the results.", "structure": {"cell": {"a": 4.543, "b": 4.542, "c": 26.622}, "sites": [["Ce", "2a", 0, 0, 0], ["Am", "2b", 0.5, 0, 0.34], ["Po", "2a", 0, 0, 0.2406], ["Po", "2a", 0, 0, 0.5978], ["Po", "2a", 0, 0, 0.8736], ["Po", "2b", 0.5, 0, 0.0982], ["Po", "2b", 0.5, 0, 0.4659], ["Po", "2b", 0.5, 0, 0.7414]], "relaxed_in": "r²SCAN+rVV10", "starting_structure": "a guess, made by putting other elements into another crystal's structure, with its cell estimated from like compounds, by learned potentials and a fit to DFT's volumes"}, "values": {"sites": {"Ce": {"Vzz_1e21_V_per_m2": null}, "Am": {"Vzz_1e21_V_per_m2": null}, "Po1": {"Vzz_1e21_V_per_m2": -130, "asymmetry": 0.09, "Vzz_axis": "along c"}, "Po2": {"Vzz_1e21_V_per_m2": -123, "asymmetry": 0.13, "Vzz_axis": "along c"}, "Po3": {"Vzz_1e21_V_per_m2": 5.67, "asymmetry": 0.04, "Vzz_axis": "along c (towards a neighbouring Ce)"}, "Po4": {"Vzz_1e21_V_per_m2": -121, "asymmetry": 0.11, "Vzz_axis": "along c"}, "Po5": {"Vzz_1e21_V_per_m2": -6.0, "asymmetry": 0.02, "Vzz_axis": "along c (towards a neighbouring Am)"}, "Po6": {"Vzz_1e21_V_per_m2": -133, "asymmetry": 0.1, "Vzz_axis": "along c"}}}, "ground_state": {"method": "r²SCAN+rVV10", "program": "dft", "energy_above_hull_meV_per_atom": 13, "magnetic_order": "ferromagnetic", "kind_of_order_is_decided_in_this_method": false}, "notes_on_the_results": {"notes": ["In 10²¹ V/m², Vzz comes out as −0.47 (asymmetry 0.21) at Ce and −0.58 (asymmetry 0.68) at Am. That isn't given as a value, since the f shell may be partly filled, and this calculation can't be relied on for which of its orbitals are filled.", "By Löwdin's projections, Po1's p orbital along the axis of Vzz holds 1.66 electrons, and the two across it 1.19 each on average; Po2's p orbital along the axis of Vzz holds 1.64 electrons, and the two across it 1.21 each on average; Po6's p orbital along the axis of Vzz holds 1.66 electrons, and the two across it 1.19 each on average. These counts move charge from anions to cations, so they compare only between sites with like neighbours, and to about 0.03 electron. In our tests such counts followed large changes of a gradient, but not always those of about 10%.", "We haven't compared a gradient at Po1, Po2, Po3, Po4, Po5 and Po6 with measurement, so the known error doesn't cover it.", "The remaining notes are on the crystal's structure and ground state.", "The magnetic order is undecided, since the lowest states are too close to rank with confidence.", "Spin–orbit coupling takes the ground state's density of states at the Fermi level from 0.62 to 0.88 per eV per atom. So large a change may come from a sharp peak, and is then unreliable."]}, "run_times": {"this_property": ["r²SCAN+rVV10 single point with electric field gradients, 2 runs (8 atoms, spin-polarised): 3.3 min (720 k-points) and 8.6 min (1,440 k-points) on 16 vCPUs (AMD EPYC).", "r²SCAN+rVV10 single point (8 atoms, 432 k-points, spin-polarised): 1.9 min on 16 vCPUs (AMD EPYC).", "Together these used 3.7 vCPU-hours."]}}